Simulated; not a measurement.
{"formula": "LaPd3Si2", "space_group": "C2/m", "property": "electric field gradients and quadrupole couplings", "method": {"name": "r²SCAN", "program": "our DFT code", "known_error": "In our tests on 74 crystals, 83 quadrupole couplings of various elements lay typically 10% from the measured ones, and within 25% four times in five, though small ones can be far off."}, "notes": ["The gradients are for atoms at rest. Vzz is the tensor's principal value of largest size. A coupling is the size of eQVzz/h, for the isotope's tabulated quadrupole moment Q (Stone, IAEA, INDC(NDS)-0833, 2021). A site's number counts its element's sites in the structure's order."], "caution": "Some of these results are doubtful; see the notes after them.", "values": {"sites": {"La1": {"Vzz_1e21_V_per_m2": -11.6, "asymmetry": 0.04, "Vzz_axis": "at 53° to its shortest bond (to Si)", "isotope": "139La", "quadrupole_coupling_size_MHz": 57.6, "highest_NQR_line_MHz": 12.3}, "La2": {"Vzz_1e21_V_per_m2": 5.12, "asymmetry": 0.1, "Vzz_axis": "towards a neighbouring Pd", "isotope": "139La", "quadrupole_coupling_size_MHz": 25.5, "highest_NQR_line_MHz": 5.46}, "Pd1": {"Vzz_1e21_V_per_m2": 1.25, "asymmetry": 0.73, "isotope": "105Pd", "quadrupole_coupling_size_MHz": 20.0, "highest_NQR_line_MHz": 5.52}, "Pd2": {"Vzz_1e21_V_per_m2": 3.69, "asymmetry": 0.37, "isotope": "105Pd", "quadrupole_coupling_size_MHz": 59.0, "highest_NQR_line_MHz": 17.2}, "Pd3": {"Vzz_1e21_V_per_m2": -2.64, "asymmetry": 0.35, "isotope": "105Pd", "quadrupole_coupling_size_MHz": 42.1, "highest_NQR_line_MHz": 12.3}, "Pd4": {"Vzz_1e21_V_per_m2": -5.07, "asymmetry": 0.79, "isotope": "105Pd", "quadrupole_coupling_size_MHz": 81.0, "highest_NQR_line_MHz": 22.2}, "Pd5": {"Vzz_1e21_V_per_m2": -3.91, "asymmetry": 0.16, "isotope": "105Pd", "quadrupole_coupling_size_MHz": 62.3, "highest_NQR_line_MHz": 18.6}, "Si1": {"Vzz_1e21_V_per_m2": -1.03, "asymmetry": 0.13}, "Si2": {"Vzz_1e21_V_per_m2": -0.67, "asymmetry": 0.28}, "Si3": {"Vzz_1e21_V_per_m2": -2.22, "asymmetry": 0.92}}}, "structure": {"cell": {"a": 16.473, "b": 4.073, "c": 10.012, "beta": 108.69}, "sites": [["La", "2a", 0, 0, 0], ["La", "4i", 0.153, 0, 0.6949], ["Pd", "2d", 0, 0.5, 0.5], ["Pd", "4i", 0.0457, 0, 0.3355], ["Pd", "4i", 0.2213, 0, 0.3937], ["Pd", "4i", 0.322, 0, 0.038], ["Pd", "4i", 0.3696, 0, 0.7975], ["Si", "4i", 0.201, 0, 0.1301], ["Si", "4i", 0.3635, 0, 0.5557], ["Si", "4i", 0.4702, 0, 0.23]], "relaxed_in": "r²SCAN", "starting_structure": "a calculated one from the Alexandria database"}, "ground_state": {"method": "r²SCAN", "program": "our DFT code", "energy_above_hull_meV_per_atom": 7, "magnetic_order": "none"}, "notes_on_the_results": {"notes": ["The gradient at Pd1, Pd2, Pd3, Pd4 and Pd5 is what is left of large parts that cancel. In our repeats of gradients over 0.3 × 10²¹ V/m² that passed our other checks, our DFT code's and VASP's sizes differed by over a quarter at 3 of 36 sites of Pd and 12 of 55 of Pt.", "At Pd1, Pd2, Pd3, Pd4, Pd5, Si1, Si2 and Si3, a coarser mesh of k-points may change the gradient by up to a quarter, or by 0.04 × 10²¹ V/m² where it is small.", "Where the asymmetry is near 1, Vzz's sign and axis say little."]}, "run_times": {"this_property": ["Our DFT code, r²SCAN single point with electric field gradients, 2 runs (18 atoms): 20 s (288 k-points) and 43 s (756 k-points) on 16 vCPUs (AMD EPYC)."]}}